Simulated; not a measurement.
{"material": "amorphous HfAl₂O₅", "defect": "Ru in place of Al", "method": "These results are calculated by density functional theory, in the hybrid HSE06 unless a key names another functional. The film is modelled by 6 periodic cells, with no surface, which were chosen from 8 for a low energy and a wide gap. First the learned potential PET-MAD-S 1.6 quenched them from the melt at about 70 K/ps, with springs to keep hot anions from pairing. r²SCAN then aged each by keeping whichever of over 100 local disturbances lowered it, and r²SCAN+rVV10 relaxed it to zero stress. Plain r²SCAN then relaxed its atoms once more. Each site is a random Al atom of a cell. The film only relaxes about the defect, and isn't melted or annealed with it, so an impurity that was there during growth may be bonded otherwise. Our plane-wave PAW DFT code relaxed each charge at fixed volume and spin, first in r²SCAN (500 eV) from distorted starts and from the neighbouring charges' structures, and then in HSE06 (450 eV) from the best of those, at the k-point (¼, ¼, ¼), with Γ too for the band edges. Spin–orbit coupling and zero-point motion are left out. Charged cells have Kumagai and Oba's correction, and vertical levels that of Gake et al., both in our own code, with the film's dielectric constants from perturbation theory in r²SCAN, at Γ in one to three of its cells.", "known_error": "In our tests, mostly on vacancies, H and main-group guests in oxides and nitrides, a site's thermodynamic level in HSE06 moved by 0.05 eV in VASP at the same structures (root mean square), by 0.2 in a cell four times as large, and by 0.2 with 60% more starts, which moved a mean of six sites by 0.1. Most hardly moved, and a few by 1 eV or more. Those starts moved HSE06's vertical levels by 0.4 eV, and formation energies in both HSE06 and r²SCAN by 0.2, apart from two sites in Si₃N₄. Where we compared them, HSE06's gaps of such cells lay from about 1.5 eV under measured ones (SiO₂ and AlN) to about 1 over (Nb₂O₅), so whether a level near an edge is in a real film's gap isn't settled.", "check_against_measurements": "In HSE06, eleven vertical levels in amorphous oxides were 0.9 eV from measured absorption, photoemission and detrapping energies (root mean square), which misses our bar of 0.6, though an absorption also has the attraction that these leave out. The error in a change was 1.2 eV, against 2.1 for predicting none. HSE06's thermodynamic levels in two silicate glasses failed against redox potentials in melts: under 80% of pairs were in order, and changes were worse than predicting none. A melt compensates each charge and these cells don't, and the errors follow the defect's charge, by about 1 eV for each unit.", "definitions": "A level is the Fermi level at which two relaxed charges are equal in energy, whatever barrier lies between them. A vertical level keeps the atoms of its first charge, and has no attraction between electron and hole. Each method's edges are its own highest filled and lowest empty levels of the same cell with nothing added. They can be tail states, and they and the film's own traps can lie on the miscoordinated atoms that a fast quench leaves. U is the level at which a charge gains an electron less that at which it loses one. It is given only at sites where every carrier is on or beside the defect, and the spin on the Ru changes in both steps with no bond between anions made or broken, so its mean needn't be the difference of the mean levels. A carrier counts as spread if under about half of it lies in a sphere of 15 atoms' volume. So small a cell can't hold a shallow, hydrogen-like state. A state with no unpaired electron is spin-restricted. Each method has its own state of each charge, which is the lowest that it found, except that one with a spread carrier has to be 0.7 eV lower to count, and one with a carrier trapped elsewhere 0.5 eV. Charges that weren't tried can be lower, as the film itself can trap further carriers. A bond is any contact within 0.45 Å of the covalent radii's sum that no third atom bridges at over 80°. Formation energies have the Fermi level at the method's own valence edge, and exchange atoms with hcp Ru and fcc Al. They leave out what the glass itself gained, where undoing the defect shows a gain. If the Ru held all the change, its formal valence would be the charge plus 3. An atom's spin or share is that in its Voronoi cell.", "charges_tried": ["+3", "+2", "+1", "0", "−1"], "site": "3 of 6", "place_angstrom": [4.96, 1.39, 8.42], "bonds_of_the_Al_that_was_there_in_r2scan": "O at 1.79, O at 1.80, O at 1.80, O at 1.92, O at 2.00 Å", "the_host_cells_atoms_by_number_of_bonds_in_r2scan": {"Al": {"4": 9, "5": 15, "6": 4}, "Hf": {"6": 4, "7": 8, "8": 2}, "O": {"2": 1, "3": 47, "4": 22}}, "structure_before_relaxing_made_from_the_r2scan_host": {"lattice_angstrom": [[10.481, 0.263, -0.038], [0.264, 10.59, -0.136], [-0.039, -0.135, 10.837]], "positions_angstrom": {"Al1": [2.54, 3.18, 4.39], "Al2": [7.61, 3.88, 3.61], "Al3": [4.09, 4.8, 6.17], "Al4": [2.14, 8.14, 10.09], "Al5": [4.67, 5.15, 3.28], "Al6": [9.76, 1.92, 10.57], "Al7": [1.59, 0.49, 8.94], "Al8": [3.72, 10.26, 3.5], "Al9": [9.7, 6.68, 6.04], "Al10": [6.31, 9.16, 2.06], "Al11": [3.95, 3.42, 10.56], "Al12": [9.69, 4.06, 1.84], "Al13": [10.24, 7.91, 8.89], "Al14": [7.59, 6.3, 1.47], "Al15": [0.6, 8.87, 3.81], "Al16": [2.54, 2.82, 7.79], "Al17": [7.03, 5.8, 5.54], "Al18": [2.71, 5.88, 8.88], "Al19": [3.35, 7.82, 2.44], "Al20": [9.65, 8.5, 0.91], "Al21": [8.26, 8.24, 3.76], "Al22": [1.1, 8.61, 6.72], "Al23": [0.82, 0.79, 4.53], "Al24": [1.73, 5.48, 1.15], "Al25": [1.81, 6.0, 4.28], "Al26": [3.59, 10.35, 6.35], "Al27": [10.05, 3.88, 5.13], "Hf28": [7.59, 8.49, 7.12], "Hf29": [4.67, 6.72, 10.85], "Hf30": [1.92, 1.95, 1.38], "Hf31": [9.55, 1.03, 7.12], "Hf32": [7.17, 3.52, 10.49], "Hf33": [4.58, 7.74, 7.24], "Hf34": [7.5, 0.05, 9.79], "Hf35": [8.48, 0.85, 2.29], "Hf36": [7.74, 6.49, 9.3], "Hf37": [5.11, 1.92, 2.23], "Hf38": [4.42, 10.18, 0.06], "Hf39": [10.28, 4.29, 8.42], "Hf40": [7.05, 3.12, 7.06], "Hf41": [6.4, 0.3, 5.38], "O42": [5.92, 7.19, 5.9], "O43": [7.96, 4.56, 1.71], "O44": [9.86, 8.2, 7.03], "O45": [2.31, 8.97, 3.36], "O46": [3.54, 5.99, 7.27], "O47": [9.78, 6.16, 9.02], "O48": [5.51, 3.45, 0.78], "O49": [1.46, 7.47, 8.39], "O50": [1.8, 4.37, 8.51], "O51": [10.19, 2.38, 1.48], "O52": [0.83, 7.2, 5.14], "O53": [5.82, 8.59, 0.39], "O54": [3.98, 3.45, 3.28], "O55": [5.61, 10.54, 9.31], "O56": [8.08, 6.46, 7.06], "O57": [5.83, 0.27, 1.38], "O58": [9.23, 0.88, 9.25], "O59": [10.29, 5.06, 6.48], "O60": [0.83, 10.07, 7.77], "O61": [8.57, 6.69, 4.64], "O62": [2.51, 3.87, 0.84], "O63": [0.13, 5.12, 1.5], "O64": [9.0, 2.91, 7.6], "O65": [8.76, 10.03, 0.68], "O66": [7.3, 4.57, 8.74], "O67": [1.02, 1.2, 10.51], "O68": [7.99, 1.82, 0.42], "O69": [9.35, 3.62, 10.21], "O70": [10.23, 0.31, 3.19], "O71": [5.78, 4.56, 6.37], "O72": [2.15, 6.3, 10.61], "O73": [7.14, 7.6, 2.54], "O74": [0.38, 8.28, 10.57], "O75": [5.58, 1.7, 6.75], "O76": [7.02, 2.29, 3.01], "O77": [7.91, 10.47, 7.52], "O78": [7.94, 1.5, 5.73], "O79": [4.77, 8.89, 3.0], "O80": [2.9, 8.75, 6.54], "O81": [3.98, 2.82, 8.86], "O82": [4.47, 6.33, 1.99], "O83": [0.94, 2.09, 8.15], "O84": [2.09, 6.49, 2.61], "O85": [7.81, 9.14, 5.25], "O86": [3.59, 5.64, 4.64], "O87": [0.47, 9.8, 5.34], "O88": [3.74, 1.65, 11.16], "O89": [6.23, 7.64, 8.49], "O90": [0.09, 1.95, 5.62], "O91": [8.02, 4.15, 5.43], "O92": [2.73, 9.84, 9.73], "O93": [4.16, 5.06, 9.86], "O94": [9.83, 8.37, 2.75], "O95": [8.5, 8.55, 9.11], "O96": [3.12, 0.86, 7.83], "O97": [5.28, 9.72, 6.41], "O98": [4.96, 0.77, 4.01], "O99": [6.61, 2.11, 9.07], "O100": [3.21, 0.46, 2.07], "O101": [6.57, 5.88, 0.04], "O102": [3.09, 3.32, 6.12], "O103": [1.64, 2.03, 3.42], "O104": [3.3, 8.44, 0.77], "O105": [1.22, 4.37, 4.44], "O106": [2.6, 0.41, 5.05], "O107": [7.59, 10.04, 3.11], "O108": [8.67, 7.14, 0.4], "O109": [3.78, 7.56, 9.22], "O110": [6.33, 5.11, 3.8], "O111": [9.38, 3.67, 3.52], "Ru112": [4.96, 1.39, 8.42]}}, "gap_in_hse06_ev": 5.73, "gap_in_r2scan_ev": 4.53, "levels": [{"charges": "+3/+2", "above_valence_edge_in_hse06_ev": 0.26, "below_conduction_edge_in_hse06_ev": 5.47, "above_valence_edge_in_r2scan_ev": -0.18}, {"charges": "+2/+1", "above_valence_edge_in_hse06_ev": 1.49, "below_conduction_edge_in_hse06_ev": 4.24, "above_valence_edge_in_r2scan_ev": 0.98}, {"charges": "+1/0", "above_valence_edge_in_hse06_ev": 2.62, "below_conduction_edge_in_hse06_ev": 3.11, "above_valence_edge_in_r2scan_ev": 1.97}, {"charges": "0/−1", "above_valence_edge_in_hse06_ev": 3.92, "below_conduction_edge_in_hse06_ev": 1.81, "above_valence_edge_in_r2scan_ev": 3.05}], "vertical_levels": [{"from_charge": "+3", "to_charge": "+2", "above_valence_edge_in_hse06_ev": 1.39, "below_conduction_edge_in_hse06_ev": 4.34}, {"from_charge": "+2", "to_charge": "+3", "above_valence_edge_in_hse06_ev": -0.69, "below_conduction_edge_in_hse06_ev": 6.42, "notes_on_hse06": ["Here it lies within the valence band."]}, {"from_charge": "+2", "to_charge": "+1", "above_valence_edge_in_hse06_ev": 2.4, "below_conduction_edge_in_hse06_ev": 3.33}, {"from_charge": "+1", "to_charge": "+2", "above_valence_edge_in_hse06_ev": 0.58, "below_conduction_edge_in_hse06_ev": 5.15}, {"from_charge": "+1", "to_charge": "0", "above_valence_edge_in_hse06_ev": 3.67, "below_conduction_edge_in_hse06_ev": 2.07}, {"from_charge": "0", "to_charge": "+1", "above_valence_edge_in_hse06_ev": 1.61, "below_conduction_edge_in_hse06_ev": 4.12}, {"from_charge": "0", "to_charge": "−1", "above_valence_edge_in_hse06_ev": 5.01, "below_conduction_edge_in_hse06_ev": 0.72}, {"from_charge": "−1", "to_charge": "0", "above_valence_edge_in_hse06_ev": 2.18, "below_conduction_edge_in_hse06_ev": 3.55}], "u_by_charge_in_hse06_ev": {"+2": 1.23, "+1": 1.13, "0": 1.3}, "states_in_hse06": [{"charge": "+3", "unpaired_electrons": 2, "carriers": "on or beside the defect", "lowest_of_the_charges_tried_at_fermi_levels": "below 0.26 eV", "formation_energy_in_r2scan_ev": 4.11, "correction_included_in_hse06_ev": 1.59, "bonds_of_the_added_Ru": "O at 1.81, O at 1.82, O at 1.89, O at 1.90, O at 1.97, O at 2.03 Å", "atoms_with_most_spin": [{"atom": "Ru112", "spin": 1.38}, {"atom": "O88", "spin": 0.15, "from_the_added_atom_angstrom": 2.0, "bonds": "Al at 1.96, Ru at 1.97, Hf at 2.18 Å"}, {"atom": "O99", "spin": 0.15, "from_the_added_atom_angstrom": 1.9, "bonds": "Ru at 1.90, Hf at 2.20, Hf at 2.39, Hf at 2.45 Å"}, {"atom": "O55", "spin": 0.1, "from_the_added_atom_angstrom": 1.8, "bonds": "Ru at 1.82, Hf at 2.22, Hf at 2.30 Å"}], "other_minima": [{"uncorrected_energy_over_this_in_hse06_ev": -0.08, "unpaired_electrons": 4, "carriers": "some trapped elsewhere in the film"}, {"uncorrected_energy_over_this_in_hse06_ev": 0.46, "unpaired_electrons": 0}], "unpaired_electrons_tried_in_either_method": [0, 2, 4], "starts": {"HSE06": 3, "r²SCAN": 18}, "largest_force_ev_per_angstrom": 0.03, "relaxed_positions_of_atoms_that_moved_over_0.15_angstrom": {"Al8": [3.62, 10.41, 3.34], "Al11": [4.09, 3.44, 10.36], "Al24": [2.01, 5.36, 1.15], "Hf30": [1.7, 2.27, 1.44], "Hf34": [7.63, -0.09, 9.8], "Hf41": [6.39, 0.18, 5.24], "O45": [2.23, 9.08, 3.23], "O48": [5.52, 3.31, 0.68], "O51": [10.03, 2.23, 1.55], "O55": [5.66, 10.34, 9.18], "O62": [2.9, 3.78, 0.77], "O63": [0.73, 4.26, 1.51], "O78": [7.75, 1.5, 5.83], "O79": [4.66, 9.03, 2.85], "O81": [4.1, 3.03, 8.55], "O88": [4.0, 1.48, 10.25], "O100": [3.26, 0.81, 1.85], "O108": [8.76, 6.99, 0.48], "O111": [9.39, 3.87, 3.5]}}, {"charge": "+2", "unpaired_electrons": 3, "carriers": "on or beside the defect", "lowest_of_the_charges_tried_at_fermi_levels": "above 0.26 eV and below 1.49 eV", "formation_energy_in_r2scan_ev": 3.93, "correction_included_in_hse06_ev": 0.81, "bonds_of_the_added_Ru": "O at 1.90, O at 1.91, O at 1.92, O at 1.92, O at 1.94, O at 2.02 Å", "atoms_with_most_spin": [{"atom": "Ru112", "spin": 2.07}, {"atom": "O55", "spin": 0.21, "from_the_added_atom_angstrom": 1.9, "bonds": "Ru at 1.92, Hf at 2.16, Hf at 2.19 Å"}, {"atom": "O75", "spin": 0.17, "from_the_added_atom_angstrom": 1.9, "bonds": "Ru at 1.92, Hf at 2.11, Hf at 2.20 Å"}, {"atom": "O88", "spin": 0.15, "from_the_added_atom_angstrom": 1.9, "bonds": "Ru at 1.94, Al at 1.95, Hf at 2.17 Å"}], "other_minima": [{"uncorrected_energy_over_this_in_hse06_ev": 0.25, "unpaired_electrons": 1}], "unpaired_electrons_tried_in_either_method": [1, 3], "starts": {"HSE06": 2, "r²SCAN": 11}, "largest_force_ev_per_angstrom": 0.035, "relaxed_positions_of_atoms_that_moved_over_0.15_angstrom": {"Al8": [3.64, 10.41, 3.34], "Al11": [4.09, 3.44, 10.34], "Al24": [2.01, 5.35, 1.15], "Hf30": [1.72, 2.26, 1.43], "Hf34": [7.59, -0.09, 9.79], "O45": [2.23, 9.08, 3.22], "O48": [5.52, 3.33, 0.68], "O51": [10.04, 2.22, 1.55], "O55": [5.73, 10.27, 9.18], "O62": [2.9, 3.78, 0.75], "O63": [0.74, 4.25, 1.52], "O79": [4.67, 9.01, 2.89], "O81": [4.08, 3.08, 8.5], "O88": [4.01, 1.49, 10.29], "O100": [3.28, 0.81, 1.86], "O108": [8.76, 7.0, 0.49], "O111": [9.4, 3.83, 3.5], "Ru112": [4.88, 1.35, 8.57]}}, {"charge": "+1", "unpaired_electrons": 2, "carriers": "on or beside the defect", "lowest_of_the_charges_tried_at_fermi_levels": "above 1.49 eV and below 2.62 eV", "formation_energy_in_r2scan_ev": 4.91, "correction_included_in_hse06_ev": 0.27, "bonds_of_the_added_Ru": "O at 1.94, O at 1.94, O at 1.96, O at 1.99, O at 2.01, O at 2.05 Å", "atoms_with_most_spin": [{"atom": "Ru112", "spin": 1.5}, {"atom": "O75", "spin": 0.14, "from_the_added_atom_angstrom": 1.9, "bonds": "Ru at 1.94, Hf at 2.09, Hf at 2.16 Å"}, {"atom": "O88", "spin": 0.11, "from_the_added_atom_angstrom": 2.0, "bonds": "Al at 1.94, Ru at 1.96, Hf at 2.13 Å"}], "other_minima": [{"uncorrected_energy_over_this_in_hse06_ev": 0.38, "unpaired_electrons": 0}], "unpaired_electrons_tried_in_either_method": [0, 2, 4], "starts": {"HSE06": 2, "r²SCAN": 14}, "largest_force_ev_per_angstrom": 0.033, "relaxed_positions_of_atoms_that_moved_over_0.15_angstrom": {"Al8": [3.65, 10.41, 3.34], "Al11": [4.09, 3.42, 10.3], "Al24": [2.02, 5.35, 1.14], "Hf30": [1.74, 2.25, 1.42], "O45": [2.23, 9.09, 3.21], "O48": [5.53, 3.33, 0.67], "O51": [10.06, 2.22, 1.54], "O55": [5.79, 10.23, 9.22], "O62": [2.9, 3.78, 0.73], "O63": [0.74, 4.26, 1.53], "O79": [4.68, 9.0, 2.9], "O81": [4.05, 3.11, 8.49], "O88": [4.01, 1.48, 10.29], "O100": [3.28, 0.81, 1.87], "O108": [8.77, 7.02, 0.49]}}, {"charge": "0", "unpaired_electrons": 1, "carriers": "on or beside the defect", "lowest_of_the_charges_tried_at_fermi_levels": "above 2.62 eV and below 3.92 eV", "formation_energy_in_r2scan_ev": 6.89, "bonds_of_the_added_Ru": "O at 1.95, O at 2.02, O at 2.05, O at 2.06, O at 2.07, O at 2.08 Å", "atoms_with_most_spin": [{"atom": "Ru112", "spin": 0.8}], "other_minima": [{"uncorrected_energy_over_this_in_hse06_ev": 0.68, "unpaired_electrons": 3}], "unpaired_electrons_tried_in_either_method": [1, 3, 5], "starts": {"HSE06": 2, "r²SCAN": 15}, "largest_force_ev_per_angstrom": 0.023, "relaxed_positions_of_atoms_that_moved_over_0.15_angstrom": {"Al8": [3.67, 10.4, 3.36], "Al11": [4.1, 3.39, 10.31], "Al24": [2.02, 5.35, 1.15], "Hf30": [1.77, 2.24, 1.41], "Hf38": [4.47, 10.21, -0.1], "O45": [2.23, 9.08, 3.22], "O51": [10.08, 2.21, 1.54], "O55": [5.84, 10.23, 9.25], "O62": [2.91, 3.8, 0.74], "O63": [0.74, 4.26, 1.54], "O81": [4.03, 3.12, 8.49], "O88": [3.94, 1.5, 10.39], "O96": [2.98, 0.93, 7.78], "O99": [6.74, 2.05, 9.07], "O100": [3.28, 0.8, 1.91], "O108": [8.77, 7.03, 0.49], "Ru112": [4.87, 1.37, 8.54]}}, {"charge": "−1", "unpaired_electrons": 2, "carriers": "on or beside the defect", "lowest_of_the_charges_tried_at_fermi_levels": "above 3.92 eV", "formation_energy_in_r2scan_ev": 9.94, "correction_included_in_hse06_ev": -0.05, "bonds_of_the_added_Ru": "O at 1.96, O at 2.08, O at 2.10, O at 2.12, O at 2.42 Å", "atoms_with_most_spin": [{"atom": "Ru112", "spin": 1.64}], "other_minima": [{"uncorrected_energy_over_this_in_hse06_ev": 0.43, "unpaired_electrons": 4}], "unpaired_electrons_tried_in_either_method": [0, 2, 4], "starts": {"HSE06": 3, "r²SCAN": 18}, "largest_force_ev_per_angstrom": 0.029, "relaxed_positions_of_atoms_that_moved_over_0.15_angstrom": {"Al2": [7.53, 3.86, 3.78], "Al9": [9.57, 6.71, 6.11], "Al16": [2.37, 2.83, 7.76], "Al23": [0.98, 0.78, 4.57], "Al26": [3.74, 10.4, 6.4], "Hf28": [7.41, 8.71, 7.15], "Hf34": [7.5, 0.15, 10.15], "Hf35": [8.63, 0.92, 2.66], "Hf39": [10.11, 4.27, 8.42], "Hf40": [6.93, 3.23, 7.26], "Hf41": [6.68, 0.31, 5.18], "O42": [5.73, 7.13, 5.85], "O46": [3.38, 6.0, 7.27], "O50": [1.63, 4.4, 8.48], "O55": [5.86, 10.28, 9.32], "O56": [7.96, 6.63, 7.04], "O64": [8.91, 2.83, 7.45], "O65": [8.87, 10.13, 0.85], "O66": [7.46, 4.62, 8.83], "O68": [8.04, 1.91, 0.62], "O70": [10.5, 0.27, 3.18], "O71": [5.68, 4.67, 6.58], "O75": [5.95, 1.8, 6.35], "O77": [8.07, 10.63, 7.06], "O78": [8.44, 1.11, 4.8], "O81": [3.81, 2.99, 8.78], "O83": [0.79, 2.09, 8.22], "O85": [7.75, 8.94, 5.21], "O90": [0.25, 1.99, 5.64], "O91": [7.84, 4.12, 5.54], "O95": [8.45, 8.69, 9.06], "O96": [2.93, 0.93, 7.78], "O97": [5.41, 9.69, 6.52], "O98": [5.04, 0.69, 3.92], "O99": [6.68, 2.14, 9.23]}}]}